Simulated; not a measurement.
{"material": "amorphous SiO₂/largely crystalline HfO₂ with an oxide layer of 50% La and 50% Th", "family": "dipole layers between amorphous silica and largely crystalline hafnia", "design": {"dopant": "Th", "codopant": "La", "share": 50}, "added_cations_1e14_per_cm2": {"La": 3.63, "Th": 3.63}, "method": "Learned potentials made this structure. NEP89 quenched the two films, and PET-MAD relaxed them, and then, with every mass set to 25 u, melted the middle of the stack at 5000 K, held it at 3200 K for 4.5 ps, cooled it to 1400 K in 9 ps and then to 100 K, and relaxed it. r²SCAN at 500 eV (PAW, Γ point, dipole correction) then relaxed it for up to 12 steps, towards 0.12 eV/Å. Atoms tagged 0 stayed where the potentials put them, and those tagged 2 moved as one body. The undoped stacks' and crystalline oxides' values were calculated beforehand in the DFT code, with the same PAW files. A threshold shift is the vacuum step of a blank, which is the same stack with a layer of HfO₂, less this stack's.", "check_against_measurements": "This method missed its check: for six elements, differences between mean shifts were 0.32 V off, where 0.25 was allowed and predicting no change gives 0.44. That supports a large change's direction, and not its size. The other quantities are unchecked. No measured shift was compared for Th.", "limits": "There is no silicon channel, gate metal or fixed charge, and the layer was put at the interface by hand. The potentials have no explicit long-range electrostatics. PET-MAD's energies favour large dipoles more than r²SCAN's do, so it probably exaggerates differences between layers. The slab's free faces can set its gap. The melt's height is fixed by an assumed volume for each oxide, which the added thickness mostly repeats.", "note": "This is one small glass. Its step scatters from glass to glass by 0.6 to 1.2 V, depending on the layer, so only the mean of many is a prediction. A state's shares are as the DFT code divides it among the atoms, and another division would give other shares.", "zero_of_the_shifts": "The blank only adds HfO₂ to HfO₂, which should shift nothing, yet its vacuum step lies 0.26 ± 0.05 V from that of the stack with no layer, for an unknown cause. So the zero of these shifts is unsure by about that much, and those from the blank were mostly more negative than the measured ones.", "threshold_shift_of_all_cells_V": {"mean": -0.472, "standard_error": 0.069, "cells": 128, "mean_from_the_stack_with_no_layer": -0.207}, "r2SCAN": {"vacuum_step_hafnia_less_silica_eV": -1.706, "slab_gap_eV": 3.874, "highest_filled_state_shares": {"Si": 0.03, "O": 0.93, "Hf": 0.0, "La": 0.03, "Th": 0.0}, "lowest_empty_state_shares": {"Si": 0.0, "O": 0.42, "Hf": 0.48, "La": 0.02, "Th": 0.08}, "threshold_shift_V": 0.439, "largest_force_left_eV_per_angstrom": 0.112, "dopants": {"La": {"effective_coordination_number": 5.33, "oxygen_bond_angstrom": 2.423, "share_of_its_oxygens_on_Si": 0.26, "share_of_its_oxygens_on_Hf": 0.78}, "Th": {"effective_coordination_number": 5.87, "oxygen_bond_angstrom": 2.364, "share_of_its_oxygens_on_Si": 0.4, "share_of_its_oxygens_on_Hf": 0.6}}, "Si_O_Si_bridges": 39, "oxygens_on_one_Si": 18, "O_O_bonds": 0}, "structure_from_the_learned_potentials": {"cell_angstrom": [10.5, 10.5, 30.0], "elements": "Si O Si O O O O O O Si O O Si O O O Si O O O Si O O O Si O O O O O Si O Si Si Si Si Si Si O O O O O Si Si O O O Si O O Si O Si Si O O Si O Si O O O O Si O O O O O Si O O O O Hf O O O O Hf O O Hf O Hf Hf O O O O O Hf O Hf O Hf O Hf Hf Hf O Hf O Hf O Hf O Hf O O Hf O O Hf O Hf O O O O O O Hf Hf Hf Hf O O O O Hf O O O O O O O O O Hf O O O O O La O O O O La O O O La O O La Th Th Th Th O O", "tags": "1101011001111011100000001111101011110001110010010010100110011011100100011222211212221212111121121112121222112221121122111211122112222222111122121111111111111111111111", "positions_angstrom": [[7.882, 4.373, 9.584], [0.849, 7.558, 16.284], [9.562, 9.841, 6.665], [0.847, 8.099, 11.66], [8.583, 8.67, 6.057], [0.685, 4.842, 11.716], [3.993, 0.681, 13.526], [3.155, 3.699, 8.22], [9.185, 4.072, 5.96], [1.527, 5.392, 12.977], [4.028, 0.242, 9.678], [9.573, 10.059, 11.315], [8.158, 7.45, 9.596], [2.905, 9.26, 7.952], [3.242, 8.415, 10.61], [4.69, 2.692, 9.907], [2.887, 9.62, 9.527], [1.441, 1.63, 7.656], [7.373, 2.01, 6.139], [2.531, 6.176, 7.67], [7.741, 3.559, 6.591], [5.068, 5.57, 7.95], [2.299, 7.861, 5.729], [6.284, 1.317, 8.411], [2.626, 10.429, 13.733], [1.16, 2.953, 9.944], [9.642, 8.125, 9.632], [4.58, 3.771, 12.24], [6.792, 4.204, 17.042], [8.574, 0.166, 7.682], [5.855, 2.898, 16.742], [7.752, 3.458, 8.247], [2.452, 7.938, 11.949], [5.358, 1.221, 9.765], [4.926, 4.069, 10.696], [6.503, 8.318, 15.283], [7.122, 0.737, 7.154], [2.515, 6.272, 6.052], [0.587, 4.054, 7.675], [2.226, 10.17, 15.277], [4.925, 8.407, 15.413], [3.889, 5.222, 10.105], [2.121, 0.061, 5.751], [1.067, 1.28, 6.087], [7.109, 7.16, 12.562], [4.037, 5.784, 5.575], [10.129, 0.573, 5.752], [1.296, 9.906, 9.851], [3.575, 5.255, 8.504], [0.416, 9.106, 7.176], [9.109, 3.762, 10.44], [7.108, 8.424, 6.756], [6.525, 4.42, 10.48], [5.492, 5.781, 6.389], [1.964, 9.177, 6.626], [7.389, 7.648, 11.023], [5.704, 6.443, 12.787], [1.657, 3.068, 8.392], [7.347, 8.009, 8.315], [0.086, 3.492, 11.033], [8.328, 5.882, 9.251], [6.373, 9.893, 6.596], [2.701, 6.394, 12.417], [2.203, 4.348, 14.012], [0.086, 9.062, 10.557], [0.985, 2.749, 5.378], [1.237, 5.369, 5.504], [6.229, 0.92, 11.067], [6.233, 7.219, 6.123], [6.572, 4.59, 6.063], [0.334, 4.105, 6.075], [7.093, 8.418, 13.694], [2.766, 9.006, 20.179], [2.343, 8.225, 22.802], [0.58, 3.291, 24.617], [4.092, 7.111, 23.089], [5.838, 5.704, 22.603], [0.614, 6.49, 20.778], [1.409, 0.478, 12.862], [7.596, 0.484, 24.554], [5.91, 5.553, 20.408], [4.088, 3.295, 24.615], [0.587, 0.482, 24.56], [4.086, 1.86, 23.09], [7.629, 4.813, 19.606], [0.592, 7.108, 23.095], [7.242, 8.279, 19.378], [7.584, 3.294, 24.613], [5.501, 9.349, 19.202], [7.949, 10.082, 19.765], [1.61, 3.942, 19.976], [8.43, 6.353, 13.102], [9.335, 4.444, 24.19], [7.342, 7.127, 20.962], [0.375, 1.801, 17.51], [2.331, 0.448, 22.605], [4.011, 7.994, 19.042], [0.6, 1.742, 21.083], [8.54, 0.655, 15.788], [2.334, 4.443, 24.19], [2.055, 0.288, 20.521], [5.836, 2.976, 22.795], [2.475, 5.636, 20.505], [4.085, 5.735, 24.556], [0.582, 1.858, 23.088], [4.099, 8.543, 24.617], [9.37, 0.818, 20.441], [1.947, 3.354, 17.337], [5.837, 4.445, 24.184], [7.592, 8.544, 24.615], [5.843, 8.228, 22.794], [2.908, 8.324, 15.71], [9.908, 0.109, 17.225], [9.335, 5.704, 22.61], [3.151, 2.905, 18.973], [6.71, 3.874, 13.876], [9.345, 9.696, 24.186], [9.346, 8.226, 22.802], [3.746, 1.634, 20.66], [2.042, 1.18, 18.693], [9.676, 2.318, 19.005], [0.597, 8.54, 24.622], [0.249, 9.858, 20.092], [8.085, 5.646, 17.438], [9.957, 0.629, 12.877], [7.588, 1.86, 23.084], [5.845, 9.693, 24.185], [7.746, 1.969, 20.993], [4.187, 6.85, 20.92], [5.84, 0.451, 22.603], [7.583, 5.736, 24.562], [7.592, 7.111, 23.09], [4.089, 0.484, 24.559], [2.333, 2.972, 22.805], [9.341, 0.45, 22.599], [2.329, 5.7, 22.607], [0.534, 6.204, 13.975], [7.193, 6.926, 15.85], [5.816, 6.765, 18.779], [4.758, 3.269, 15.614], [0.586, 5.733, 24.567], [2.344, 9.693, 24.191], [2.996, 8.793, 17.565], [9.334, 2.978, 22.797], [4.996, 2.449, 18.117], [2.829, 8.776, 13.304], [8.623, 7.536, 18.181], [0.561, 8.048, 18.678], [7.412, 9.465, 15.976], [9.87, 2.428, 15.895], [9.349, 5.47, 15.849], [9.722, 9.857, 14.462], [5.893, 1.682, 13.152], [8.292, 1.43, 13.86], [4.259, 4.391, 20.017], [9.993, 5.232, 18.295], [5.941, 1.018, 19.928], [10.231, 2.569, 12.313], [3.174, 6.262, 15.646], [8.818, 3.95, 13.981], [9.423, 7.638, 14.787], [1.306, 5.214, 16.189], [9.762, 4.41, 20.302], [4.696, 4.995, 14.14], [6.864, 1.672, 16.366], [2.502, 6.483, 18.704]]}, "structure_after_r2SCAN": {"cell_angstrom": [10.5, 10.5, 30.0], "elements": "Si O Si O O O O O O Si O O Si O O O Si O O O Si O O O Si O O O O O Si O Si Si Si Si Si Si O O O O O Si Si O O O Si O O Si O Si Si O O Si O Si O O O O Si O O O O O Si O O O O Hf O O O O Hf O O Hf O Hf Hf O O O O O Hf O Hf O Hf O Hf Hf Hf O Hf O Hf O Hf O Hf O O Hf O O Hf O Hf O O O O O O Hf Hf Hf Hf O O O O Hf O O O O O O O O O Hf O O O O O La O O O O La O O O La O O La Th Th Th Th O O", "tags": "1101011001111011100000001111101011110001110010010010100110011011100100011222211212221212111121121112121222112221121122111211122112222222111122121111111111111111111111", "positions_angstrom": [[7.95, 4.424, 9.552], [1.157, 7.777, 16.043], [9.562, 9.841, 6.665], [0.918, 8.198, 11.709], [8.583, 8.67, 6.057], [0.926, 4.892, 11.589], [4.197, 0.791, 13.27], [3.155, 3.699, 8.22], [9.185, 4.072, 5.96], [1.752, 5.426, 12.877], [4.01, 0.338, 9.64], [9.644, 10.124, 11.399], [8.205, 7.493, 9.58], [2.905, 9.26, 7.952], [3.29, 8.507, 10.578], [4.754, 2.748, 9.914], [2.897, 9.697, 9.503], [1.441, 1.63, 7.656], [7.373, 2.01, 6.139], [2.531, 6.176, 7.67], [7.741, 3.559, 6.591], [5.068, 5.57, 7.95], [2.299, 7.861, 5.729], [6.284, 1.317, 8.411], [2.825, 10.612, 13.601], [1.183, 2.906, 9.932], [9.679, 8.198, 9.66], [4.718, 3.884, 12.232], [7.104, 4.489, 16.732], [8.574, 0.166, 7.682], [6.295, 3.07, 16.675], [7.752, 3.458, 8.247], [2.542, 8.044, 11.93], [5.372, 1.26, 9.761], [4.998, 4.134, 10.672], [6.782, 8.545, 15.237], [7.122, 0.737, 7.154], [2.515, 6.272, 6.052], [0.587, 4.054, 7.675], [2.528, 10.437, 15.177], [5.212, 8.664, 15.447], [3.906, 5.248, 10.098], [2.121, 0.061, 5.751], [1.067, 1.28, 6.087], [7.238, 7.321, 12.549], [4.037, 5.784, 5.575], [10.129, 0.573, 5.752], [1.308, 9.969, 9.844], [3.575, 5.255, 8.504], [0.416, 9.106, 7.176], [9.186, 3.834, 10.426], [7.108, 8.424, 6.756], [6.583, 4.509, 10.424], [5.492, 5.781, 6.389], [1.964, 9.177, 6.626], [7.414, 7.737, 10.983], [5.847, 6.628, 12.887], [1.657, 3.068, 8.392], [7.347, 8.009, 8.315], [0.175, 3.575, 10.998], [8.42, 5.93, 9.223], [6.373, 9.893, 6.596], [2.851, 6.513, 12.351], [2.478, 4.449, 13.94], [0.124, 9.131, 10.588], [0.985, 2.749, 5.378], [1.237, 5.369, 5.504], [6.29, 0.932, 11.021], [6.233, 7.219, 6.123], [6.572, 4.59, 6.063], [0.334, 4.105, 6.075], [7.302, 8.628, 13.628], [3.493, 9.491, 20.056], [2.769, 8.612, 22.589], [1.006, 3.679, 24.404], [4.518, 7.498, 22.876], [6.264, 6.092, 22.39], [1.038, 6.877, 20.586], [1.574, 0.608, 12.745], [8.022, 0.872, 24.341], [6.314, 5.917, 20.219], [4.514, 3.683, 24.403], [1.013, 0.87, 24.347], [4.512, 2.248, 22.878], [8.02, 5.126, 19.383], [1.018, 7.496, 22.883], [7.664, 8.606, 19.115], [8.01, 3.681, 24.4], [5.983, 9.69, 18.779], [8.389, 10.35, 19.658], [2.019, 4.329, 19.806], [8.591, 6.531, 13.018], [9.761, 4.831, 23.978], [7.741, 7.49, 20.738], [0.899, 1.987, 17.304], [2.757, 0.835, 22.393], [4.437, 8.369, 18.78], [1.009, 2.13, 20.877], [8.914, 0.805, 15.836], [2.76, 4.83, 23.978], [2.519, 0.628, 20.353], [6.262, 3.363, 22.583], [2.895, 6.034, 20.304], [4.511, 6.122, 24.344], [1.008, 2.245, 22.876], [4.524, 8.931, 24.404], [9.825, 1.126, 20.211], [2.374, 3.632, 17.189], [6.263, 4.832, 23.972], [8.018, 8.931, 24.402], [6.269, 8.615, 22.581], [3.18, 8.544, 15.573], [10.363, 0.28, 17.227], [9.761, 6.091, 22.397], [3.57, 3.263, 18.868], [6.963, 4.01, 13.652], [9.771, 10.084, 23.973], [9.772, 8.613, 22.589], [4.191, 2.042, 20.534], [2.547, 1.488, 18.536], [10.191, 2.601, 18.759], [1.023, 8.928, 24.41], [0.759, 10.164, 19.992], [8.372, 5.926, 17.334], [10.135, 0.773, 12.875], [8.014, 2.247, 22.872], [6.271, 10.08, 23.973], [8.216, 2.317, 20.76], [4.625, 7.233, 20.688], [6.266, 0.838, 22.39], [8.009, 6.124, 24.35], [8.018, 7.498, 22.877], [4.515, 0.872, 24.346], [2.759, 3.359, 22.592], [9.767, 0.838, 22.386], [2.754, 6.087, 22.394], [0.683, 6.169, 13.853], [7.486, 7.158, 15.766], [6.251, 7.066, 18.545], [5.248, 3.112, 15.445], [1.012, 6.12, 24.354], [2.77, 10.081, 23.978], [3.194, 9.109, 17.426], [9.76, 3.366, 22.584], [5.406, 2.834, 18.058], [2.956, 8.908, 13.266], [9.043, 7.837, 17.948], [0.905, 8.39, 18.445], [7.699, 9.691, 15.928], [10.325, 2.578, 15.746], [9.621, 5.694, 15.758], [10.028, 10.026, 14.466], [6.145, 1.773, 13.087], [8.502, 1.561, 13.951], [4.656, 4.776, 19.869], [10.402, 5.547, 18.129], [6.367, 1.295, 19.728], [10.347, 2.712, 12.323], [3.469, 6.461, 15.519], [9.035, 4.11, 13.988], [9.702, 7.791, 14.608], [1.559, 5.43, 16.09], [10.203, 4.686, 20.095], [4.952, 5.036, 14.141], [7.408, 1.873, 16.705], [2.912, 6.851, 18.514]]}, "run_times": ["melt and quench of 2 cells with the learned potential PET-MAD, 64 runs (166 atoms): 2,621 to 6,286 s each on 4 vCPUs (AMD EPYC, Intel Xeon).", "r²SCAN relaxation, 128 runs (166 atoms): 142 to 2,035 s each on 16 vCPUs (AMD EPYC, Intel Xeon).", "HSE06 single point, 4 runs (166 atoms): 445 to 639 s each on 16 vCPUs (AMD EPYC)."]}